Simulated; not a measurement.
{"formula": "Ta2Mn2Ir2GaAl", "space_group": "P-4m2", "property": "Bader charges", "method": {"name": "r²SCAN, with Bader's analysis of the density", "program": "our DFT code", "known_error": "In our tests on over 100 crystals, our DFT code's and VASP's mean charges of an element differed by 0.01 e in the median, and by about 0.3 e at most, in perchlorates, where our DFT code's match a calculation with all the electrons."}, "notes": ["A Bader charge is not an oxidation state: in a salt it's usually smaller, and in an alloy it also counts how the atoms share the space.", "Our own script averages the atoms' charges, and gives any maximum of the density on a bond between two like atoms of a non-metal or metalloid to those atoms.", "The values leave out spin–orbit coupling.", "The remaining notes are on the crystal's structure and ground state.", "In an intermetallic compound, boride, carbide or silicide of a transition metal, the gap in r²SCAN can be too wide as well as too narrow."], "structure": {"cell": {"a": 4.3, "c": 6.083}, "sites": [["Ta", "1a", 0, 0, 0], ["Ta", "1c", 0.5, 0.5, 0.5], ["Mn", "2g", 0, 0.5, 0.25], ["Ir", "2g", 0, 0.5, 0.7473], ["Ga", "1b", 0.5, 0.5, 0], ["Al", "1d", 0, 0, 0.5]], "relaxed_in": "r²SCAN", "starting_structure": "a calculated one from the Open Quantum Materials Database"}, "values": {"mean_charges_e": {"Ta": 1.34, "Mn": -0.21, "Ir": -2.32, "Ga": 0.37, "Al": 2.01}, "mean_basin_volumes_Å3": {"Ta": 12.6, "Mn": 12.7, "Ir": 22.4, "Ga": 11.7, "Al": 5.3}}, "ground_state": {"method": "r²SCAN", "program": "our DFT code", "energy_above_hull_meV_per_atom": 55, "magnetic_order": "none"}, "run_times": {"this_property": ["Our DFT code, r²SCAN single point with Bader charges (8 atoms, 360 k-points): 42 s on 4 vCPUs (AMD EPYC)."]}}